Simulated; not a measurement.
{"formula": "Sr2MgAu7", "space_group": "P-4m2", "property": "plasma frequency and Fermi velocity", "method": {"name": "r²SCAN", "program": "The DFT code and BoltzTraP2 26.3.1", "known_error": "In our tests on 28 metals, its plasma frequencies missed the measured ones by 13% in the median and were mostly too high, most of all in the magnets Fe and FeSn, at 1.7 and 2.6 times the measured."}, "notes": ["BoltzTraP2 interpolated the bands from 105 irreducible k-points. The sums over the Fermi surface are at 300 K, without spin–orbit coupling. The plasma frequency is Drude's, unscreened. All electrons are taken to have one mean free path λ, which isn't calculated. Correlations that make electrons heavier are left out."], "structure": {"cell": {"a": 4.155, "c": 13.053}, "sites": [["Sr", "2g", 0, 0.5, 0.2606], ["Mg", "1a", 0, 0, 0], ["Au", "1b", 0.5, 0.5, 0], ["Au", "1c", 0.5, 0.5, 0.5], ["Au", "1d", 0, 0, 0.5], ["Au", "2g", 0, 0.5, 0.6471], ["Au", "2g", 0, 0.5, 0.855]], "relaxed_in": "r²SCAN", "starting_structure": "a calculated one from the Alexandria database"}, "values": {"plasma_frequency_eV": 4.24, "rms_fermi_velocity_1e5_m_per_s": 5.77, "resistivity_times_mean_free_path_1e-16_ohm_m2": 18.5, "lowest_plasma_frequency_eV": 4.12, "highest_plasma_frequency_eV": 4.46, "resistivity_times_mean_free_path_along_best_axis_1e-16_ohm_m2": 15.7, "resistivity_times_mean_free_path_along_worst_axis_1e-16_ohm_m2": 20.3}, "ground_state": {"method": "r²SCAN", "program": "dft", "energy_above_hull_meV_per_atom": 66, "magnetic_order": "none"}, "notes_on_the_results": {"notes": ["The plasma frequency is 4.12 eV in the ab plane and 4.46 along c, with a root mean square of 4.24. On their own k-mesh, these sums have 0.46 states per eV and atom at the Fermi level.", "The resistivity times λ is 20.3 × 10⁻¹⁶ Ω m² in the ab plane and 15.7 along c, with a harmonic mean of 18.5."]}, "run_times": {"this_property": ["r²SCAN single point with band energies (10 atoms, 196 k-points, bands at 45 k-points): 36 s on 4 vCPUs (Intel Xeon).", "r²SCAN single point with band energies, 2 runs (10 atoms, 196 k-points): 15 s (bands at 105 k-points) and 51 s (bands at 320 k-points) on 16 vCPUs (Intel Xeon).", "BoltzTraP2, band interpolation and Boltzmann transport, 2 runs (10 atoms, 10 bands): 17 s (105 irreducible k-points) and 18 s (45 irreducible k-points) on 4 vCPUs (Intel Xeon).", "Together these used 22 vCPU-minutes."]}}